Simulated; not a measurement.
{"formula": "Zr4Nb2C3Sb3", "space_group": "C2/c", "property": "relaxed structure and formation energy", "method": {"name": "r²SCAN", "program": "dft", "known_error": "On compounds other than oxides and halides in our tests, it missed measured formation enthalpies by 0.06 eV per atom and volumes by 1.6% on average. Its competing phases and elements may have used any of our builds. Put on one zero, their energies agreed within 0.13 meV per atom in nine of ten, but about one magnetic run in fifty ended in another state."}, "notes": ["A learned potential took the relaxation's first steps, and DFT finished it. No distortion of lower symmetry was looked for, except any that an order of spins or orbitals brings, so the crystal may be unstable against one.", "The values with spin–orbit coupling rest on a further run, with no atom moved. All the others leave it out.", "The hull is built from a list of measured and predicted phases of these elements, in the same method. Most of those were relaxed by a learned potential and then loosely by DFT, which in a few left the potential's cell as it was.", "In our tests the cohesive energies of 22 transition metals missed by 0.4 eV per atom on average, and a compound carries its elements' errors in proportion.", "The states at the Fermi level are averaged over about 0.1 eV.", "A label such as Zr1 counts that element's sites, in the structure's order.", "Our list of phases has no other structure of this formula, so none was compared."], "values": {"formation_energy_eV_per_atom": -0.766, "energy_above_hull_meV_per_atom": 51, "cohesive_energy_eV_per_atom": 6.28, "band_gap_eV": 0.0, "states_at_fermi_level_per_eV_per_atom": 0.48, "unenhanced_sommerfeld_coefficient_mJ_per_K2_per_mol_of_atoms": 1.14, "density_g_per_cm3": 7.62, "volume_Å3_per_atom": 17.3, "magnetic_order": "none", "formation_energy_with_spin_orbit_eV_per_atom": -0.767, "band_gap_with_spin_orbit_eV": 0.0, "states_at_fermi_level_with_spin_orbit_per_eV_per_atom": 0.48, "dimensions_of_bonding": 3, "is_polar": false, "nearest_neighbours_Å": {"Nb–C": 2.24, "Zr–C": 2.33, "Zr–Sb": 2.96}, "neighbours": {"Zr1 and Zr2": "3 C at 2.33 to 2.34 Å, 3 Sb at 2.96 to 2.97 Å, 4 Nb (1 at 3.04 and 3 at 3.42 to 3.48 Å) and 5 Zr at 3.13 to 3.48 Å", "Nb": "3 C (1 at 2.24, 1 at 2.25 and 1 at 2.26 Å), 1 Nb at 2.95 Å, 3 Sb (2 at 2.97 and 1 at 2.98 Å) and 8 Zr (2 at 3.04 and 6 at 3.42 to 3.48 Å)", "C1": "2 Nb at 2.24 Å and 4 Zr (2 at 2.33 and 2 at 2.34 Å) [CNb₂Zr₄ octahedron, angles 83 to 97°]", "C2": "2 Nb at 2.25 and 2.26 Å and 4 Zr (1 at 2.33 and 3 at 2.34 Å) [CNb₂Zr₄ octahedron, angles 82 to 99°]", "Sb1 and Sb2": "4 Zr at 2.96 to 2.97 Å, 2 Nb at 2.97 to 2.98 Å and 6 Sb at 3.28 to 3.54 Å"}, "lowest_mixture_of_other_formulas": [{"formula": "Zr3Nb6C8", "space_group": "P-31m", "share_of_atoms": 0.472, "formation_energy_eV_per_atom": -0.828, "structure_is_from": "our own calculations"}, {"formula": "ZrSb", "space_group": "Cmcm", "share_of_atoms": 0.347, "formation_energy_eV_per_atom": -0.814, "structure_is_from": "the Materials Project"}, {"formula": "Zr5Sb9", "space_group": "P4/n", "share_of_atoms": 0.097, "formation_energy_eV_per_atom": -0.663, "structure_is_by_analogy": true}, {"formula": "Zr3C2Sb", "space_group": "P6_3/mmc", "share_of_atoms": 0.083, "formation_energy_eV_per_atom": -0.952, "structure_is_from": "OQMD"}], "energy_above_that_mixture_meV_per_atom": 51}, "structure": {"cell": {"a": 10.316, "b": 5.985, "c": 13.879, "beta": 104.33}, "sites": [["Zr", "8f", 0.1136, 0.0807, 0.0903], ["Zr", "8f", 0.2185, 0.0845, 0.4098], ["Nb", "8f", 0.0581, 0.4152, 0.9202], ["C", "4c", 0.25, 0.25, 0], ["C", "8f", 0.0824, 0.2527, 0.5], ["Sb", "4e", 0, 0.9003, 0.25], ["Sb", "8f", 0.1587, 0.424, 0.2496]], "relaxed_in": "r²SCAN", "before_relaxation": {"source": "a calculated one from the Open Quantum Materials Database", "space_group": "C2/c", "cell": {"a": 10.305, "b": 5.961, "c": 14.044, "beta": 104.12}, "sites": [["Zr", "8f", 0.1134, 0.0804, 0.0899], ["Zr", "8f", 0.2184, 0.0846, 0.4102], ["Nb", "8f", 0.0585, 0.4145, 0.9197], ["C", "4c", 0.25, 0.25, 0], ["C", "8f", 0.082, 0.254, 0.5], ["Sb", "4e", 0, 0.9018, 0.25], ["Sb", "8f", 0.1593, 0.4242, 0.2495]]}}, "notes_on_the_results": {"notes": ["Through its 3 C, each Zr shares edges with 2 Zr and 1 Nb, and corners with 5 Zr (Zr–C–Zr 94 to 180°) and 4 Nb. Through its 3 C, Nb shares edges with 2 Zr and 1 Nb, and corners with 8 Zr and 1 Nb (Nb–C–Nb 180°). That count leaves out Sb.", "The formation energy is relative to ω-Zr (lower in r²SCAN than its usual form), bcc Nb, graphite and rhombohedral Sb.", "No lower state came from starting with parallel or opposed spins."]}, "run_times": {"relaxation_and_ground_state": ["The learned potential PET-MAD, first guess at the structure, which DFT may not use (24 atoms): 17 s on 4 vCPUs (AMD EPYC).", "r²SCAN single point (24 atoms, 24 k-points, spin-polarised): 42 s on 4 vCPUs (Intel Xeon).", "r²SCAN single point, 11 runs: from 15 s (24 atoms, 96 k-points, light settings) to 67 s (48 atoms, 50 k-points, spin-polarised, light settings) on 16 vCPUs (Intel Xeon), summing to 6.1 min.", "r²SCAN relaxation, 2 runs (24 atoms): 25 s (96 k-points, 7 steps) and 58 s (243 k-points, 5 steps) on 16 vCPUs (Intel Xeon).", "r²SCAN single point with band energies (24 atoms, 120 k-points, bands at 178 k-points): 64 s on 16 vCPUs (Intel Xeon).", "r²SCAN single point with density of states (24 atoms, 50 k-points, 400-point k-mesh for the density of states): 33 s on 16 vCPUs (Intel Xeon).", "r²SCAN+SOC single point with density of states (24 atoms, 50 k-points, 400-point k-mesh for the density of states): 83 s on 16 vCPUs (Intel Xeon).", "Together these used 2.9 vCPU-hours."]}}